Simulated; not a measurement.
{"formula": "Mo6AlGe", "space_group": "Pm-3", "property": "plasma frequency and Fermi velocity", "method": {"name": "r²SCAN", "program": "The DFT code and BoltzTraP2 26.3.1", "known_error": "In our tests on 28 metals, its plasma frequencies missed the measured ones by 13% in the median and were mostly too high, most of all in the magnets Fe and FeSn, at 1.7 and 2.6 times the measured."}, "notes": ["BoltzTraP2 interpolated the bands from 680 irreducible k-points. The sums over the Fermi surface are at 300 K, without spin–orbit coupling. The plasma frequency is Drude's, unscreened. All electrons are taken to have one mean free path λ, which isn't calculated. Correlations that make electrons heavier are left out."], "values": {"plasma_frequency_eV": 5.08, "rms_fermi_velocity_1e5_m_per_s": 5.42, "resistivity_times_mean_free_path_1e-16_ohm_m2": 10.7}, "structure": {"cell": {"a": 4.941}, "sites": [["Mo", "6f", 0.2501, 0, 0.5], ["Al", "1a", 0, 0, 0], ["Ge", "1b", 0.5, 0.5, 0.5]], "relaxed_in": "r²SCAN", "starting_structure": "a calculated one, made by putting other elements into a structure from the Materials Project or the Crystallography Open Database and relaxing it with the learned potential PET-OMat"}, "ground_state": {"method": "r²SCAN", "program": "dft", "energy_above_hull_meV_per_atom": 0, "magnetic_order": "none"}, "notes_on_the_results": {"notes": ["On their own k-mesh, these sums have 0.51 states per eV and atom at the Fermi level."]}, "run_times": {"this_property": ["r²SCAN single point with band energies, 2 runs (8 atoms, 432 k-points): 10 s (bands at 48 k-points) and 16 s (bands at 119 k-points) on 4 vCPUs (AMD EPYC).", "r²SCAN single point with band energies, 5 runs (8 atoms, 432 k-points): from 8 s (bands at 320 k-points) to 16 s (bands at 680 k-points) on 16 vCPUs (AMD EPYC), summing to 56 s.", "BoltzTraP2, band interpolation and Boltzmann transport, 4 runs (8 atoms, 6 bands): from 5 s (48 irreducible k-points) to 9 s (680 irreducible k-points) on 4 vCPUs (Intel Xeon), summing to 26 s.", "Together these used 18 vCPU-minutes."]}}